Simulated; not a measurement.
{"formula": "Li4BiMnO6", "space_group": "C2", "property": "effective masses", "method": {"name": "r²SCAN+U without spin–orbit coupling or phonons, as the bare bands' conductivity masses, averaged over each edge's carriers at 300 K", "program": "The DFT code and BoltzTraP2 26.3.1"}, "notes": ["A carrier's mass is the harmonic mean over directions.", "The distance to the next band is the least at one k-point, among the states within 0.1 eV of the edge.", "The masses are averaged over magnetic domains.", "Spin–orbit coupling on its heavy atoms can change the masses markedly.", "The moments are held in their order, which a real crystal may have lost at 300 K. Another order, even of nearly the same energy, can halve or double a heavy mass.", "These masses can depend strongly on the U, and with the same U two codes differed by a quarter in one of our tests. Real carriers in such a crystal may hop as small polarons, which are left out.", "The remaining notes are on the crystal's structure and ground state.", "In our tests on oxides, the gap in r²SCAN with a U missed measured ones by 0.5 eV on average, and was about as often too wide as too narrow.", "r²SCAN+U can choose the wrong magnetic order, or give one to a crystal that really has none."], "caution": "Some of these results are doubtful; see the notes after them.", "structure": {"cell": {"a": 5.19, "b": 9.258, "c": 5.145, "beta": 107.85}, "sites": [["Li", "2a", 0, 0, 0], ["Li", "2a", 0, 0.3094, 0], ["Li", "2a", 0, 0.6696, 0], ["Li", "2b", 0, 0.1573, 0.5], ["Bi", "2b", 0, 0.4927, 0.5], ["Mn", "2b", 0, 0.8232, 0.5], ["O", "4c", 0.2344, 0.8266, 0.2765], ["O", "4c", 0.2357, 0.6556, 0.7431], ["O", "4c", 0.2492, 0.4779, 0.2552]], "relaxed_in": "r²SCAN+U (U = 1.7 eV on Mn)", "starting_structure": "a calculated one from the Open Quantum Materials Database"}, "values": {"electron_mass_mₑ": 0.88, "electron_masses_by_direction_mₑ": {"at 14° from the normal to the bc plane": 0.72, "along b": 0.78, "at 14° from c": 1.3}, "electron_density_of_states_mass_mₑ": 0.84, "effective_density_of_conduction_states_at_300_K_per_cm3": 1.9e+19, "distance_to_the_next_conduction_band_of_its_spin_eV": 0.31, "hole_mass_mₑ": 6.3, "hole_masses_by_direction_mₑ": {"along b": 4.6, "at 16° from the normal to the ab plane": 4.8, "at 16° from a": 20}, "hole_density_of_states_mass_mₑ": 6.1, "effective_density_of_valence_states_at_300_K_per_cm3": 3.8e+20, "distance_to_the_next_valence_band_of_its_spin_eV": 1.6}, "ground_state": {"method": "r²SCAN+U", "program": "dft", "energy_above_hull_meV_per_atom": 88, "magnetic_order": "antiferromagnetic"}, "notes_on_the_results": {"notes": ["The gap of these bands, 1.05 eV, is well under HSE06's, 2.17, but HSE06 can overstate the gaps of such compounds, so either may be the nearer.", "The magnetic cell is twice as large as the crystal's primitive cell. That folds the bands, so the next band can be the same one, brought from another wavevector."], "on_the_method": {"known_error": "We have no test on magnets or on bands as narrow as its holes', whose masses depend strongly on the functional and the U, and whose real carriers often hop as small polarons."}}, "run_times": {"this_property": ["r²SCAN+U single point with band energies, 5 runs (24 atoms, 168 k-points, spin-polarised): from 60 s (bands at 132 k-points) to 3.6 min (bands at 299 k-points) on 16 vCPUs (Intel Xeon), summing to 10 min.", "BoltzTraP2, band interpolation and Boltzmann transport (24 atoms, 8 bands, 585 irreducible k-points): 11 s on 4 vCPUs (AMD EPYC).", "Together these used 2.7 vCPU-hours."]}}